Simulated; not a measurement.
{"material": "amorphous Y₀.₇Al₀.₃O₁.₅ on GaN", "family": "amorphous insulators on GaN and silicon carbide", "design": {"channel": "GaN", "host": "Y", "guest": "Al", "share": 0.3, "nitrogen": 0}, "what": "one periodic stack of amorphous Y₀.₇Al₀.₃O₁.₅ and GaN(0001), with two interfaces", "formula": "Al13Ga120Y31H18N120O75", "method": "Quenched from the melt with the learned potential PET-MAD, and partly relaxed in r²SCAN with the channel's inner planes held. The barriers use this stack's line-up, HSE06 edges for the channel, and dielectric-dependent PBE0 edges for the vibrating glass. The channel is two mirrored halves, whose backs are capped with hydrogen and face each other across a gap.", "check_against_measurements": {"summary": "Barriers for holes were compared with 18 photoemission values from three groups, mostly of simple oxides on GaN. A change of insulator within one group's values was 0.63 eV off, against 1.03 eV for predicting no change, but among the metal oxides alone it was hardly better than predicting no change. Barriers for electrons failed the same check (1.6 eV off, no better than no change), and oxynitrides, the interface's own dipole and the other properties are unchecked.", "properties": {"barrier for holes": {"bar": "missed, with an error in a change of 0.63 eV, where 0.5 was allowed and predicting no change gives 1.03", "least_change_taken_as_resolved": "0.65 eV"}}, "failed": {"barrier for electrons": "an error in a change of 1.63 eV, against a bar of 0.50 and 1.60 for predicting no change"}}, "known_limit": "Against 12 measured cases on GaN and SiC, ten of this method's conduction edges were within about 0.8 eV, as often high as low. MgO's was about 3 eV too low, and that of an oxide of Al and Ti 1.5 eV too high. So a change in the barrier for electrons between insulators was no better than predicting none.", "caveats": ["By our own rule, a cell is partly crystallised if its cations' strongest Bragg peak is over half a perfect crystal's. Glassy ones have 0.15 to 0.4 of it, and some lie between.", "The hybrid's gaps of these glasses can miss those of real films by about 2 eV either way. Silica's is 9.9 eV against a measured 8.9 (Afanas'ev and Stesmans, 2000), and MgO's barriers on GaN are 2.3 eV for holes and 0.1 for electrons, against a measured 1.2 and 2.8 (Supardan and colleagues, 2019)."], "quench_ps": 13.8, "partly_crystallised": false, "strongest_bragg_peak_of_the_cations": 0.272, "barriers_ev": {"electrons": 1.516, "holes": 1.208}, "r2scan_gap_at_one_k_point_ev": 2.369, "largest_force_left_ev_angstrom": 0.023, "structure_from_learned_potential": {"lattice_angstrom": [[9.567, 5.524, 0.0], [-9.567, 5.524, 0.0], [0.0, 0.0, 46.107]], "sites_fractional": [["Ga", 0.9999, 0.4998, 0.6079], ["Ga", 0.1677, 0.8455, 0.6104], ["Ga", 0.9986, 0.0053, 0.6073], ["Ga", 0.1745, 0.3386, 0.6079], ["Ga", 0.3385, 0.6703, 0.6076], ["Ga", 0.3367, 0.1673, 0.6125], ["Ga", 0.5069, 0.5023, 0.6081], ["Ga", 0.6691, 0.8351, 0.6068], ["Ga", 0.5032, 0.0039, 0.6101], ["Ga", 0.668, 0.3323, 0.6087], ["Ga", 0.8383, 0.6621, 0.6067], ["Ga", 0.8358, 0.1681, 0.6074], ["N", 0.1672, 0.6728, 0.5965], ["N", 0.3366, 0.004, 0.5959], ["N", 0.1723, 0.1687, 0.5955], ["N", 0.3406, 0.5054, 0.5941], ["N", 0.5037, 0.8386, 0.5946], ["N", 0.5002, 0.3307, 0.5955], ["N", 0.6726, 0.6695, 0.5943], ["N", 0.8326, 0.0019, 0.5931], ["N", 0.6685, 0.1666, 0.5944], ["N", 0.834, 0.4949, 0.593], ["N", 0.0007, 0.8372, 0.595], ["N", 0.0045, 0.3352, 0.5948], ["Ga", 0.1666, 0.6681, 0.5529], ["Ga", 0.334, 0.0011, 0.5531], ["Ga", 0.1686, 0.1671, 0.5528], ["Ga", 0.3345, 0.5008, 0.552], ["Ga", 0.5006, 0.8348, 0.5522], ["Ga", 0.4994, 0.332, 0.5529], ["Ga", 0.6672, 0.6668, 0.552], ["Ga", 0.8332, 0.0003, 0.5514], ["Ga", 0.6665, 0.1664, 0.5523], ["Ga", 0.833, 0.4986, 0.5515], ["Ga", 0.0006, 0.8339, 0.5523], ["Ga", 0.0005, 0.3335, 0.5522], ["N", 0.0, 0.5, 0.5383], ["N", 0.1667, 0.8333, 0.5383], ["N", 0.0, 0.0, 0.5383], ["N", 0.1667, 0.3333, 0.5383], ["N", 0.3333, 0.6667, 0.5383], ["N", 0.3333, 0.1667, 0.5383], ["N", 0.5, 0.5, 0.5383], ["N", 0.6667, 0.8333, 0.5383], ["N", 0.5, 0.0, 0.5383], ["N", 0.6667, 0.3333, 0.5383], ["N", 0.8333, 0.6667, 0.5383], ["N", 0.8333, 0.1667, 0.5383], ["Ga", 0.0, 0.5, 0.4959], ["Ga", 0.1667, 0.8333, 0.4959], ["Ga", 0.0, 0.0, 0.4959], ["Ga", 0.1667, 0.3333, 0.4959], ["Ga", 0.3333, 0.6667, 0.4959], ["Ga", 0.3333, 0.1667, 0.4959], ["Ga", 0.5, 0.5, 0.4959], ["Ga", 0.6667, 0.8333, 0.4959], ["Ga", 0.5, 0.0, 0.4959], ["Ga", 0.6667, 0.3333, 0.4959], ["Ga", 0.8333, 0.6667, 0.4959], ["Ga", 0.8333, 0.1667, 0.4959], ["N", 0.1667, 0.6667, 0.482], ["N", 0.3333, 1.0, 0.482], ["N", 0.1667, 0.1667, 0.482], ["N", 0.3333, 0.5, 0.482], ["N", 0.5, 0.8333, 0.482], ["N", 0.5, 0.3333, 0.482], ["N", 0.6667, 0.6667, 0.482], ["N", 0.8333, 1.0, 0.482], ["N", 0.6667, 0.1667, 0.482], ["N", 0.8333, 0.5, 0.482], ["N", 0.0, 0.8333, 0.482], ["N", 1.0, 0.3333, 0.482], ["Ga", 0.1667, 0.6667, 0.4395], ["Ga", 0.3333, 1.0, 0.4395], ["Ga", 0.1667, 0.1667, 0.4395], ["Ga", 0.3333, 0.5, 0.4395], ["Ga", 0.5, 0.8333, 0.4395], ["Ga", 0.5, 0.3333, 0.4395], ["Ga", 0.6667, 0.6667, 0.4395], ["Ga", 0.8333, 1.0, 0.4395], ["Ga", 0.6667, 0.1667, 0.4395], ["Ga", 0.8333, 0.5, 0.4395], ["Ga", 0.0, 0.8333, 0.4395], ["Ga", 1.0, 0.3333, 0.4395], ["N", 0.0, 0.5, 0.4257], ["N", 0.1667, 0.8333, 0.4257], ["N", 0.0, 0.0, 0.4257], ["N", 0.1667, 0.3333, 0.4257], ["N", 0.3333, 0.6667, 0.4257], ["N", 0.3333, 0.1667, 0.4257], ["N", 0.5, 0.5, 0.4257], ["N", 0.6667, 0.8333, 0.4257], ["N", 0.5, 0.0, 0.4257], ["N", 0.6667, 0.3333, 0.4257], ["N", 0.8333, 0.6667, 0.4257], ["N", 0.8333, 0.1667, 0.4257], ["Ga", 0.0, 0.5, 0.3832], ["Ga", 0.1667, 0.8333, 0.3832], ["Ga", 0.0, 0.0, 0.3832], ["Ga", 0.1667, 0.3333, 0.3832], ["Ga", 0.3333, 0.6667, 0.3832], ["Ga", 0.3333, 0.1667, 0.3832], ["Ga", 0.5, 0.5, 0.3832], ["Ga", 0.6667, 0.8333, 0.3832], ["Ga", 0.5, 0.0, 0.3832], ["Ga", 0.6667, 0.3333, 0.3832], ["Ga", 0.8333, 0.6667, 0.3832], ["Ga", 0.8333, 0.1667, 0.3832], ["N", 0.1667, 0.6667, 0.3693], ["N", 0.3333, 1.0, 0.3693], ["N", 0.1667, 0.1667, 0.3693], ["N", 0.3333, 0.5, 0.3693], ["N", 0.5, 0.8333, 0.3693], ["N", 0.5, 0.3333, 0.3693], ["N", 0.6667, 0.6667, 0.3693], ["N", 0.8333, 1.0, 0.3693], ["N", 0.6667, 0.1667, 0.3693], ["N", 0.8333, 0.5, 0.3693], ["N", 0.0, 0.8333, 0.3693], ["N", 1.0, 0.3333, 0.3693], ["H", 0.3333, 1.0, 0.3472], ["H", 0.1667, 0.1667, 0.3472], ["H", 0.3333, 0.5, 0.3472], ["H", 0.5, 0.8333, 0.3472], ["H", 0.6667, 0.6667, 0.3472], ["H", 0.6667, 0.1667, 0.3472], ["H", 0.8333, 0.5, 0.3472], ["H", 0.0, 0.8333, 0.3472], ["H", 1.0, 0.3333, 0.3472], ["Ga", 0.0019, 0.5046, 0.9976], ["Ga", 0.1632, 0.8368, 0.0033], ["Ga", 0.001, 0.0042, 0.9981], ["Ga", 0.1715, 0.341, 0.9967], ["Ga", 0.3307, 0.6715, 0.9999], ["Ga", 0.3322, 0.1697, 0.0009], ["Ga", 0.5026, 0.5031, 0.0017], ["Ga", 0.6658, 0.8353, 0.0007], ["Ga", 0.4979, 0.0023, 0.0094], ["Ga", 0.6679, 0.3351, 0.9988], ["Ga", 0.833, 0.6637, 0.9979], ["Ga", 0.8334, 0.1683, 0.9993], ["N", 0.1649, 0.6682, 0.0145], ["N", 0.3321, 0.0034, 0.0159], ["N", 0.1657, 0.1718, 0.0132], ["N", 0.3344, 0.5063, 0.0135], ["N", 0.4979, 0.8344, 0.0148], ["N", 0.5018, 0.3343, 0.0143], ["N", 0.6694, 0.6703, 0.0141], ["N", 0.8337, 0.0026, 0.0135], ["N", 0.6671, 0.1685, 0.0143], ["N", 0.8346, 0.4992, 0.0132], ["N", 0.9949, 0.8354, 0.0139], ["N", 0.0009, 0.337, 0.0121], ["Ga", 0.1659, 0.6656, 0.0565], ["Ga", 0.3314, 0.0006, 0.0582], ["Ga", 0.1657, 0.1675, 0.0556], ["Ga", 0.3327, 0.4999, 0.0559], ["Ga", 0.4997, 0.831, 0.0576], ["Ga", 0.5007, 0.3334, 0.0563], ["Ga", 0.6679, 0.667, 0.0562], ["Ga", 0.8342, 0.0006, 0.0559], ["Ga", 0.6696, 0.1697, 0.0572], ["Ga", 0.8343, 0.5006, 0.0556], ["Ga", 0.9976, 0.8335, 0.0561], ["Ga", 0.0012, 0.3347, 0.0551], ["N", 0.0, 0.5, 0.0702], ["N", 0.1667, 0.8333, 0.0702], ["N", 0.0, 0.0, 0.0702], ["N", 0.1667, 0.3333, 0.0702], ["N", 0.3333, 0.6667, 0.0702], ["N", 0.3333, 0.1667, 0.0702], ["N", 0.5, 0.5, 0.0702], ["N", 0.6667, 0.8333, 0.0702], ["N", 0.5, 0.0, 0.0702], ["N", 0.6667, 0.3333, 0.0702], ["N", 0.8333, 0.6667, 0.0702], ["N", 0.8333, 0.1667, 0.0702], ["Ga", 0.0, 0.5, 0.1127], ["Ga", 0.1667, 0.8333, 0.1127], ["Ga", 0.0, 0.0, 0.1127], ["Ga", 0.1667, 0.3333, 0.1127], ["Ga", 0.3333, 0.6667, 0.1127], ["Ga", 0.3333, 0.1667, 0.1127], ["Ga", 0.5, 0.5, 0.1127], ["Ga", 0.6667, 0.8333, 0.1127], ["Ga", 0.5, 0.0, 0.1127], ["Ga", 0.6667, 0.3333, 0.1127], ["Ga", 0.8333, 0.6667, 0.1127], ["Ga", 0.8333, 0.1667, 0.1127], ["N", 0.1667, 0.6667, 0.1265], ["N", 0.3333, 1.0, 0.1265], ["N", 0.1667, 0.1667, 0.1265], ["N", 0.3333, 0.5, 0.1265], ["N", 0.5, 0.8333, 0.1265], ["N", 0.5, 0.3333, 0.1265], ["N", 0.6667, 0.6667, 0.1265], ["N", 0.8333, 1.0, 0.1265], ["N", 0.6667, 0.1667, 0.1265], ["N", 0.8333, 0.5, 0.1265], ["N", 0.0, 0.8333, 0.1265], ["N", 1.0, 0.3333, 0.1265], ["Ga", 0.1667, 0.6667, 0.169], ["Ga", 0.3333, 1.0, 0.169], ["Ga", 0.1667, 0.1667, 0.169], ["Ga", 0.3333, 0.5, 0.169], ["Ga", 0.5, 0.8333, 0.169], ["Ga", 0.5, 0.3333, 0.169], ["Ga", 0.6667, 0.6667, 0.169], ["Ga", 0.8333, 1.0, 0.169], ["Ga", 0.6667, 0.1667, 0.169], ["Ga", 0.8333, 0.5, 0.169], ["Ga", 0.0, 0.8333, 0.169], ["Ga", 1.0, 0.3333, 0.169], ["N", 0.0, 0.5, 0.1829], ["N", 0.1667, 0.8333, 0.1829], ["N", 0.0, 0.0, 0.1829], ["N", 0.1667, 0.3333, 0.1829], ["N", 0.3333, 0.6667, 0.1829], ["N", 0.3333, 0.1667, 0.1829], ["N", 0.5, 0.5, 0.1829], ["N", 0.6667, 0.8333, 0.1829], ["N", 0.5, 0.0, 0.1829], ["N", 0.6667, 0.3333, 0.1829], ["N", 0.8333, 0.6667, 0.1829], ["N", 0.8333, 0.1667, 0.1829], ["Ga", 0.0, 0.5, 0.2253], ["Ga", 0.1667, 0.8333, 0.2253], ["Ga", 0.0, 0.0, 0.2253], ["Ga", 0.1667, 0.3333, 0.2253], ["Ga", 0.3333, 0.6667, 0.2253], ["Ga", 0.3333, 0.1667, 0.2253], ["Ga", 0.5, 0.5, 0.2253], ["Ga", 0.6667, 0.8333, 0.2253], ["Ga", 0.5, 0.0, 0.2253], ["Ga", 0.6667, 0.3333, 0.2253], ["Ga", 0.8333, 0.6667, 0.2253], ["Ga", 0.8333, 0.1667, 0.2253], ["N", 0.1667, 0.6667, 0.2392], ["N", 0.3333, 1.0, 0.2392], ["N", 0.1667, 0.1667, 0.2392], ["N", 0.3333, 0.5, 0.2392], ["N", 0.5, 0.8333, 0.2392], ["N", 0.5, 0.3333, 0.2392], ["N", 0.6667, 0.6667, 0.2392], ["N", 0.8333, 1.0, 0.2392], ["N", 0.6667, 0.1667, 0.2392], ["N", 0.8333, 0.5, 0.2392], ["N", 0.0, 0.8333, 0.2392], ["N", 1.0, 0.3333, 0.2392], ["H", 0.3333, 1.0, 0.2613], ["H", 0.1667, 0.1667, 0.2613], ["H", 0.3333, 0.5, 0.2613], ["H", 0.5, 0.8333, 0.2613], ["H", 0.6667, 0.6667, 0.2613], ["H", 0.6667, 0.1667, 0.2613], ["H", 0.8333, 0.5, 0.2613], ["H", 0.0, 0.8333, 0.2613], ["H", 1.0, 0.3333, 0.2613], ["Al", 0.8758, 0.339, 0.7551], ["O", 0.9916, 0.0826, 0.7622], ["Y", 0.0602, 0.5844, 0.7872], ["Y", 0.2058, 0.9021, 0.7472], ["O", 0.1625, 0.8319, 0.7956], ["O", 0.724, 0.1867, 0.7468], ["Al", 0.8326, 0.4667, 0.6672], ["Al", 0.6163, 0.0435, 0.7247], ["Y", 0.1841, 0.2494, 0.7478], ["O", 0.2137, 0.3078, 0.7952], ["O", 0.8862, 0.3203, 0.7937], ["O", 0.0515, 0.0313, 0.8271], ["O", 0.3488, 0.696, 0.6469], ["O", 0.649, 0.4034, 0.9007], ["Y", 0.357, 0.3614, 0.6743], ["O", 0.0023, 0.0091, 0.9577], ["Y", 0.2963, 0.844, 0.8332], ["O", 0.9033, 0.577, 0.8164], ["O", 0.8346, 0.3283, 0.6901], ["O", 0.8807, 0.2815, 0.8984], ["O", 0.1722, 0.8772, 0.6515], ["O", 0.6896, 0.3234, 0.6484], ["O", 0.1942, 0.359, 0.6472], ["O", 0.0262, 0.54, 0.957], ["O", 0.0604, 0.402, 0.7484], ["O", 0.4849, 0.869, 0.8107], ["Y", 0.6337, 0.1296, 0.7987], ["O", 0.973, 0.7903, 0.7397], ["Y", 0.0032, 0.2062, 0.932], ["O", 0.9969, 0.497, 0.6492], ["O", 0.972, 0.0212, 0.6463], ["Y", 0.8016, 0.8011, 0.9356], ["O", 0.5006, 0.4955, 0.9622], ["Y", 0.9615, 0.1632, 0.8076], ["O", 0.7727, 0.7538, 0.7937], ["Y", 0.4155, 0.5821, 0.9345], ["Y", 0.4953, 0.3259, 0.9364], ["O", 0.2781, 0.1192, 0.7638], ["Al", 0.8388, 0.6147, 0.7333], ["O", 0.8054, 0.0353, 0.8507], ["Y", 0.9492, 0.9809, 0.8731], ["O", 0.116, 0.8322, 0.8564], ["O", 0.496, 0.6194, 0.8391], ["Al", 0.8146, 0.994, 0.666], ["O", 0.5999, 0.0675, 0.8919], ["Al", 0.2877, 0.2561, 0.8871], ["O", 0.1889, 0.6052, 0.8242], ["O", 0.2723, 0.0385, 0.7071], ["O", 0.6969, 0.0299, 0.6901], ["Al", 0.3841, 0.0285, 0.6779], ["O", 0.3243, 0.6961, 0.9592], ["O", 0.5318, 0.5034, 0.6473], ["Al", 0.5026, 0.5465, 0.7306], ["Al", 0.1754, 0.7047, 0.9469], ["Al", 0.0541, 0.7455, 0.8894], ["O", 0.1284, 0.2152, 0.6992], ["Y", 0.5056, 0.8046, 0.6808], ["O", 0.4613, 0.9983, 0.7527], ["Y", 0.654, 0.003, 0.9326], ["O", 0.6671, 0.32, 0.9591], ["O", 0.1959, 0.7783, 0.9122], ["O", 0.3322, 0.1536, 0.9617], ["O", 0.8012, 0.7705, 0.8543], ["O", 0.3495, 0.857, 0.6942], ["Al", 0.7643, 0.138, 0.8742], ["Y", 0.7166, 0.6729, 0.6724], ["Y", 0.8135, 0.8883, 0.7523], ["O", 0.1192, 0.1493, 0.9005], ["O", 0.6733, 0.6018, 0.744], ["Y", 0.2744, 0.1476, 0.812], ["O", 0.5769, 0.2887, 0.7818], ["Y", 0.0279, 0.3301, 0.6775], ["O", 0.5488, 0.1393, 0.6998], ["O", 0.2192, 0.6976, 0.7514], ["O", 0.8253, 0.6468, 0.9586], ["Y", 0.4445, 0.7998, 0.7663], ["O", 0.6074, 0.6959, 0.9096], ["O", 0.8309, 0.1563, 0.6482], ["O", 0.7311, 0.2318, 0.8456], ["O", 0.1806, 0.3612, 0.9572], ["O", 0.8453, 0.625, 0.6453], ["O", 0.8661, 0.4985, 0.7552], ["Y", 0.1777, 0.693, 0.6681], ["O", 0.7445, 0.9977, 0.7904], ["Y", 0.183, 0.9982, 0.9316], ["O", 0.9839, 0.8437, 0.9062], ["Y", 0.8376, 0.4348, 0.9255], ["O", 0.183, 0.5355, 0.6973], ["Y", 0.2727, 0.4529, 0.8313], ["O", 0.3699, 0.569, 0.7485], ["O", 0.8227, 0.0047, 0.9103], ["Y", 0.4832, 0.2139, 0.7397], ["Y", 0.9363, 0.4311, 0.8497], ["O", 0.9486, 0.5656, 0.8868], ["O", 0.4147, 0.3635, 0.7238], ["O", 0.0544, 0.3254, 0.8443], ["O", 0.3863, 0.4218, 0.903], ["Al", 0.6868, 0.1774, 0.6703], ["Y", 0.6668, 0.8317, 0.8255], ["O", 0.4212, 0.0782, 0.8295], ["Y", 0.5427, 0.2263, 0.8663], ["O", 0.6782, 0.8397, 0.6481], ["Y", 0.6933, 0.5006, 0.798], ["O", 0.321, 0.2851, 0.8503], ["O", 0.1738, 0.8451, 0.9642], ["O", 0.6442, 0.8366, 0.9612], ["O", 0.8186, 0.1636, 0.9594], ["O", 0.3363, 0.1624, 0.6545], ["O", 0.6058, 0.8744, 0.7341], ["O", 0.3656, 0.16, 0.9012], ["O", 0.5145, 0.0304, 0.6504], ["O", 0.5158, 0.6176, 0.6962], ["Al", 0.2091, 0.55, 0.734], ["O", 0.8153, 0.5654, 0.6971], ["Y", 0.0894, 0.0055, 0.6818], ["Y", 0.9659, 0.8021, 0.8199], ["Y", 0.6105, 0.5684, 0.8722], ["O", 0.854, 0.8965, 0.6942], ["O", 0.6185, 0.4231, 0.8398]]}, "structure_after_r2scan": {"lattice_angstrom": [[9.567, 5.524, 0.0], [-9.567, 5.524, 0.0], [0.0, 0.0, 46.107]], "sites_fractional": [["Ga", 0.9972, 0.4961, 0.6083], ["Ga", 0.1687, 0.8434, 0.6106], ["Ga", 0.9963, 0.0025, 0.6073], ["Ga", 0.1714, 0.3355, 0.608], ["Ga", 0.3376, 0.6675, 0.6075], ["Ga", 0.3339, 0.1649, 0.6125], ["Ga", 0.5047, 0.4991, 0.608], ["Ga", 0.6668, 0.8318, 0.6069], ["Ga", 0.5012, 0.0018, 0.6098], ["Ga", 0.6658, 0.329, 0.6087], ["Ga", 0.8377, 0.6598, 0.6071], ["Ga", 0.8331, 0.1644, 0.6077], ["N", 0.1656, 0.6696, 0.5967], ["N", 0.3354, 0.0025, 0.5956], ["N", 0.1697, 0.1662, 0.5954], ["N", 0.3384, 0.502, 0.594], ["N", 0.5022, 0.8364, 0.5945], ["N", 0.4986, 0.3281, 0.5954], ["N", 0.6717, 0.6669, 0.5944], ["N", 0.8303, 0.9989, 0.5931], ["N", 0.6671, 0.1643, 0.5944], ["N", 0.8324, 0.4925, 0.5932], ["N", 0.0007, 0.835, 0.5953], ["N", 0.0016, 0.3321, 0.5948], ["Ga", 0.1662, 0.6676, 0.5531], ["Ga", 0.3338, 0.0011, 0.5531], ["Ga", 0.1683, 0.1668, 0.5529], ["Ga", 0.3342, 0.5003, 0.5521], ["Ga", 0.5005, 0.8347, 0.5523], ["Ga", 0.4992, 0.3316, 0.5529], ["Ga", 0.6673, 0.6666, 0.5521], ["Ga", 0.8329, 0.0001, 0.5515], ["Ga", 0.6665, 0.1662, 0.5524], ["Ga", 0.8328, 0.4983, 0.5517], ["Ga", 0.0006, 0.8337, 0.5526], ["Ga", 0.0001, 0.3331, 0.5523], ["N", 0.0, 0.5, 0.5383], ["N", 0.1667, 0.8333, 0.5383], ["N", 0.0, 0.0, 0.5383], ["N", 0.1667, 0.3333, 0.5383], ["N", 0.3333, 0.6667, 0.5383], ["N", 0.3333, 0.1667, 0.5383], ["N", 0.5, 0.5, 0.5383], ["N", 0.6667, 0.8333, 0.5383], ["N", 0.5, 0.0, 0.5383], ["N", 0.6667, 0.3333, 0.5383], ["N", 0.8333, 0.6667, 0.5383], ["N", 0.8333, 0.1667, 0.5383], ["Ga", 0.0, 0.5, 0.4959], ["Ga", 0.1667, 0.8333, 0.4959], ["Ga", 0.0, 0.0, 0.4959], ["Ga", 0.1667, 0.3333, 0.4959], ["Ga", 0.3333, 0.6667, 0.4959], ["Ga", 0.3333, 0.1667, 0.4959], ["Ga", 0.5, 0.5, 0.4959], ["Ga", 0.6667, 0.8333, 0.4959], ["Ga", 0.5, 0.0, 0.4959], ["Ga", 0.6667, 0.3333, 0.4959], ["Ga", 0.8333, 0.6667, 0.4959], ["Ga", 0.8333, 0.1667, 0.4959], ["N", 0.1667, 0.6667, 0.482], ["N", 0.3333, 1.0, 0.482], ["N", 0.1667, 0.1667, 0.482], ["N", 0.3333, 0.5, 0.482], ["N", 0.5, 0.8333, 0.482], ["N", 0.5, 0.3333, 0.482], ["N", 0.6667, 0.6667, 0.482], ["N", 0.8333, 1.0, 0.482], ["N", 0.6667, 0.1667, 0.482], ["N", 0.8333, 0.5, 0.482], ["N", 0.0, 0.8333, 0.482], ["N", 1.0, 0.3333, 0.482], ["Ga", 0.1667, 0.6667, 0.4395], ["Ga", 0.3333, 1.0, 0.4395], ["Ga", 0.1667, 0.1667, 0.4395], ["Ga", 0.3333, 0.5, 0.4395], ["Ga", 0.5, 0.8333, 0.4395], ["Ga", 0.5, 0.3333, 0.4395], ["Ga", 0.6667, 0.6667, 0.4395], ["Ga", 0.8333, 1.0, 0.4395], ["Ga", 0.6667, 0.1667, 0.4395], ["Ga", 0.8333, 0.5, 0.4395], ["Ga", 0.0, 0.8333, 0.4395], ["Ga", 1.0, 0.3333, 0.4395], ["N", 0.0, 0.5, 0.4257], ["N", 0.1667, 0.8333, 0.4257], ["N", 0.0, 0.0, 0.4257], ["N", 0.1667, 0.3333, 0.4257], ["N", 0.3333, 0.6667, 0.4257], ["N", 0.3333, 0.1667, 0.4257], ["N", 0.5, 0.5, 0.4257], ["N", 0.6667, 0.8333, 0.4257], ["N", 0.5, 0.0, 0.4257], ["N", 0.6667, 0.3333, 0.4257], ["N", 0.8333, 0.6667, 0.4257], ["N", 0.8333, 0.1667, 0.4257], ["Ga", 0.0, 0.5, 0.3832], ["Ga", 0.1667, 0.8333, 0.3832], ["Ga", 0.0, 0.0, 0.3832], ["Ga", 0.1667, 0.3333, 0.3832], ["Ga", 0.3333, 0.6667, 0.3832], ["Ga", 0.3333, 0.1667, 0.3832], ["Ga", 0.5, 0.5, 0.3832], ["Ga", 0.6667, 0.8333, 0.3832], ["Ga", 0.5, 0.0, 0.3832], ["Ga", 0.6667, 0.3333, 0.3832], ["Ga", 0.8333, 0.6667, 0.3832], ["Ga", 0.8333, 0.1667, 0.3832], ["N", 0.1667, 0.6667, 0.3693], ["N", 0.3333, 1.0, 0.3693], ["N", 0.1667, 0.1667, 0.3693], ["N", 0.3333, 0.5, 0.3693], ["N", 0.5, 0.8333, 0.3693], ["N", 0.5, 0.3333, 0.3693], ["N", 0.6667, 0.6667, 0.3693], ["N", 0.8333, 1.0, 0.3693], ["N", 0.6667, 0.1667, 0.3693], ["N", 0.8333, 0.5, 0.3693], ["N", 0.0, 0.8333, 0.3693], ["N", 1.0, 0.3333, 0.3693], ["H", 0.3333, 1.0, 0.3472], ["H", 0.1667, 0.1667, 0.3472], ["H", 0.3333, 0.5, 0.3472], ["H", 0.5, 0.8333, 0.3472], ["H", 0.6667, 0.6667, 0.3472], ["H", 0.6667, 0.1667, 0.3472], ["H", 0.8333, 0.5, 0.3472], ["H", 0.0, 0.8333, 0.3472], ["H", 1.0, 0.3333, 0.3472], ["Ga", 0.9999, 0.5018, 0.9976], ["Ga", 0.1629, 0.8343, 0.0029], ["Ga", 0.0002, 0.0015, 0.998], ["Ga", 0.1701, 0.3385, 0.9965], ["Ga", 0.3295, 0.6688, 0.9996], ["Ga", 0.3309, 0.1669, 0.0003], ["Ga", 0.5016, 0.5005, 0.0011], ["Ga", 0.665, 0.8338, 0.0003], ["Ga", 0.4971, 0.0009, 0.0091], ["Ga", 0.6668, 0.3328, 0.9986], ["Ga", 0.832, 0.662, 0.9982], ["Ga", 0.8333, 0.1669, 0.9991], ["N", 0.164, 0.6657, 0.0143], ["N", 0.331, 0.0014, 0.0158], ["N", 0.1652, 0.1698, 0.013], ["N", 0.3336, 0.504, 0.0132], ["N", 0.4968, 0.8325, 0.0145], ["N", 0.5006, 0.332, 0.014], ["N", 0.6677, 0.6685, 0.0139], ["N", 0.8333, 0.001, 0.0134], ["N", 0.6672, 0.167, 0.0142], ["N", 0.8333, 0.4969, 0.0133], ["N", 0.9953, 0.8338, 0.0139], ["N", 0.0006, 0.3354, 0.0121], ["Ga", 0.1657, 0.6653, 0.0563], ["Ga", 0.3311, 0.0005, 0.0579], ["Ga", 0.1656, 0.1674, 0.0554], ["Ga", 0.3326, 0.4996, 0.0556], ["Ga", 0.4995, 0.8307, 0.0573], ["Ga", 0.5005, 0.3332, 0.056], ["Ga", 0.6675, 0.6667, 0.0559], ["Ga", 0.8342, 0.0004, 0.0556], ["Ga", 0.6696, 0.1696, 0.057], ["Ga", 0.8341, 0.5002, 0.0555], ["Ga", 0.9977, 0.8334, 0.0559], ["Ga", 0.0011, 0.3345, 0.0549], ["N", 0.0, 0.5, 0.0702], ["N", 0.1667, 0.8333, 0.0702], ["N", 0.0, 0.0, 0.0702], ["N", 0.1667, 0.3333, 0.0702], ["N", 0.3333, 0.6667, 0.0702], ["N", 0.3333, 0.1667, 0.0702], ["N", 0.5, 0.5, 0.0702], ["N", 0.6667, 0.8333, 0.0702], ["N", 0.5, 0.0, 0.0702], ["N", 0.6667, 0.3333, 0.0702], ["N", 0.8333, 0.6667, 0.0702], ["N", 0.8333, 0.1667, 0.0702], ["Ga", 0.0, 0.5, 0.1127], ["Ga", 0.1667, 0.8333, 0.1127], ["Ga", 0.0, 0.0, 0.1127], ["Ga", 0.1667, 0.3333, 0.1127], ["Ga", 0.3333, 0.6667, 0.1127], ["Ga", 0.3333, 0.1667, 0.1127], ["Ga", 0.5, 0.5, 0.1127], ["Ga", 0.6667, 0.8333, 0.1127], ["Ga", 0.5, 0.0, 0.1127], ["Ga", 0.6667, 0.3333, 0.1127], ["Ga", 0.8333, 0.6667, 0.1127], ["Ga", 0.8333, 0.1667, 0.1127], ["N", 0.1667, 0.6667, 0.1265], ["N", 0.3333, 1.0, 0.1265], ["N", 0.1667, 0.1667, 0.1265], ["N", 0.3333, 0.5, 0.1265], ["N", 0.5, 0.8333, 0.1265], ["N", 0.5, 0.3333, 0.1265], ["N", 0.6667, 0.6667, 0.1265], ["N", 0.8333, 1.0, 0.1265], ["N", 0.6667, 0.1667, 0.1265], ["N", 0.8333, 0.5, 0.1265], ["N", 0.0, 0.8333, 0.1265], ["N", 1.0, 0.3333, 0.1265], ["Ga", 0.1667, 0.6667, 0.169], ["Ga", 0.3333, 1.0, 0.169], ["Ga", 0.1667, 0.1667, 0.169], ["Ga", 0.3333, 0.5, 0.169], ["Ga", 0.5, 0.8333, 0.169], ["Ga", 0.5, 0.3333, 0.169], ["Ga", 0.6667, 0.6667, 0.169], ["Ga", 0.8333, 1.0, 0.169], ["Ga", 0.6667, 0.1667, 0.169], ["Ga", 0.8333, 0.5, 0.169], ["Ga", 0.0, 0.8333, 0.169], ["Ga", 1.0, 0.3333, 0.169], ["N", 0.0, 0.5, 0.1829], ["N", 0.1667, 0.8333, 0.1829], ["N", 0.0, 0.0, 0.1829], ["N", 0.1667, 0.3333, 0.1829], ["N", 0.3333, 0.6667, 0.1829], ["N", 0.3333, 0.1667, 0.1829], ["N", 0.5, 0.5, 0.1829], ["N", 0.6667, 0.8333, 0.1829], ["N", 0.5, 0.0, 0.1829], ["N", 0.6667, 0.3333, 0.1829], ["N", 0.8333, 0.6667, 0.1829], ["N", 0.8333, 0.1667, 0.1829], ["Ga", 0.0, 0.5, 0.2253], ["Ga", 0.1667, 0.8333, 0.2253], ["Ga", 0.0, 0.0, 0.2253], ["Ga", 0.1667, 0.3333, 0.2253], ["Ga", 0.3333, 0.6667, 0.2253], ["Ga", 0.3333, 0.1667, 0.2253], ["Ga", 0.5, 0.5, 0.2253], ["Ga", 0.6667, 0.8333, 0.2253], ["Ga", 0.5, 0.0, 0.2253], ["Ga", 0.6667, 0.3333, 0.2253], ["Ga", 0.8333, 0.6667, 0.2253], ["Ga", 0.8333, 0.1667, 0.2253], ["N", 0.1667, 0.6667, 0.2392], ["N", 0.3333, 1.0, 0.2392], ["N", 0.1667, 0.1667, 0.2392], ["N", 0.3333, 0.5, 0.2392], ["N", 0.5, 0.8333, 0.2392], ["N", 0.5, 0.3333, 0.2392], ["N", 0.6667, 0.6667, 0.2392], ["N", 0.8333, 1.0, 0.2392], ["N", 0.6667, 0.1667, 0.2392], ["N", 0.8333, 0.5, 0.2392], ["N", 0.0, 0.8333, 0.2392], ["N", 1.0, 0.3333, 0.2392], ["H", 0.3333, 1.0, 0.2613], ["H", 0.1667, 0.1667, 0.2613], ["H", 0.3333, 0.5, 0.2613], ["H", 0.5, 0.8333, 0.2613], ["H", 0.6667, 0.6667, 0.2613], ["H", 0.6667, 0.1667, 0.2613], ["H", 0.8333, 0.5, 0.2613], ["H", 0.0, 0.8333, 0.2613], ["H", 1.0, 0.3333, 0.2613], ["Al", 0.8666, 0.3191, 0.7539], ["O", 0.9779, 0.0663, 0.7621], ["Y", 0.0454, 0.5644, 0.7866], ["Y", 0.19, 0.8817, 0.7473], ["O", 0.15, 0.8118, 0.7954], ["O", 0.7136, 0.1657, 0.7473], ["Al", 0.8266, 0.4575, 0.6677], ["Al", 0.603, 0.0268, 0.7246], ["Y", 0.1702, 0.2328, 0.7478], ["O", 0.2018, 0.2897, 0.7951], ["O", 0.8883, 0.3095, 0.7924], ["O", 0.0392, 0.0117, 0.8265], ["O", 0.348, 0.6874, 0.6468], ["O", 0.6436, 0.3865, 0.9002], ["Y", 0.349, 0.3563, 0.6742], ["O", 0.9999, 0.0029, 0.9576], ["Y", 0.2821, 0.8233, 0.8328], ["O", 0.8882, 0.5571, 0.8157], ["O", 0.8265, 0.318, 0.6903], ["O", 0.8714, 0.263, 0.8981], ["O", 0.1826, 0.8739, 0.6517], ["O", 0.6849, 0.3166, 0.6483], ["O", 0.1844, 0.3505, 0.6472], ["O", 0.0198, 0.5316, 0.9568], ["O", 0.0488, 0.3782, 0.7446], ["O", 0.4706, 0.8489, 0.8103], ["Y", 0.6164, 0.1068, 0.798], ["O", 0.9563, 0.7679, 0.7411], ["Y", 0.0015, 0.1932, 0.9317], ["O", 0.9911, 0.4882, 0.6496], ["O", 0.964, 0.0105, 0.6461], ["Y", 0.7925, 0.7895, 0.935], ["O", 0.4951, 0.4862, 0.9618], ["Y", 0.9489, 0.1451, 0.8076], ["O", 0.7579, 0.736, 0.794], ["Y", 0.4043, 0.5661, 0.9339], ["Y", 0.4906, 0.3163, 0.9358], ["O", 0.2613, 0.0982, 0.7634], ["Al", 0.8232, 0.5929, 0.7339], ["O", 0.7952, 0.0168, 0.8504], ["Y", 0.9414, 0.9646, 0.8726], ["O", 0.1013, 0.8118, 0.8559], ["O", 0.4824, 0.6011, 0.8398], ["Al", 0.8069, 0.9841, 0.6662], ["O", 0.5937, 0.0534, 0.8912], ["Al", 0.2799, 0.239, 0.8866], ["O", 0.1703, 0.5821, 0.8245], ["O", 0.2606, 0.0183, 0.7068], ["O", 0.688, 0.0185, 0.6901], ["Al", 0.3725, 0.0105, 0.6772], ["O", 0.3183, 0.6842, 0.9589], ["O", 0.5248, 0.4979, 0.6471], ["Al", 0.491, 0.5253, 0.7312], ["Al", 0.17, 0.6944, 0.9466], ["Al", 0.044, 0.7291, 0.8894], ["O", 0.1193, 0.2019, 0.6989], ["Y", 0.5008, 0.7884, 0.6819], ["O", 0.4489, 0.9804, 0.7528], ["Y", 0.6552, 0.0017, 0.9324], ["O", 0.662, 0.3114, 0.959], ["O", 0.187, 0.7626, 0.9116], ["O", 0.3284, 0.1442, 0.9613], ["O", 0.7899, 0.7527, 0.8543], ["O", 0.3469, 0.8437, 0.6942], ["Al", 0.7571, 0.1235, 0.8731], ["Y", 0.7116, 0.6636, 0.6723], ["Y", 0.7999, 0.8732, 0.753], ["O", 0.1125, 0.1318, 0.9003], ["O", 0.6564, 0.5718, 0.746], ["Y", 0.2623, 0.1281, 0.8117], ["O", 0.5618, 0.2679, 0.7815], ["Y", 0.02, 0.319, 0.6785], ["O", 0.5378, 0.1254, 0.6998], ["O", 0.2056, 0.6772, 0.7507], ["O", 0.8216, 0.6437, 0.9593], ["Y", 0.4319, 0.7813, 0.7659], ["O", 0.5992, 0.6755, 0.9099], ["O", 0.8231, 0.1467, 0.6484], ["O", 0.7235, 0.2155, 0.8443], ["O", 0.1769, 0.3533, 0.9568], ["O", 0.845, 0.6209, 0.6456], ["O", 0.8561, 0.4773, 0.7543], ["Y", 0.1769, 0.6817, 0.668], ["O", 0.7303, 0.9779, 0.7903], ["Y", 0.1766, 0.9868, 0.9313], ["O", 0.9761, 0.8291, 0.9061], ["Y", 0.832, 0.4154, 0.9249], ["O", 0.1877, 0.5253, 0.6963], ["Y", 0.2595, 0.4326, 0.8316], ["O", 0.3595, 0.5511, 0.7487], ["O", 0.8177, 0.9912, 0.9103], ["Y", 0.4655, 0.1938, 0.7395], ["Y", 0.9296, 0.4174, 0.8488], ["O", 0.9411, 0.5487, 0.8866], ["O", 0.3985, 0.3439, 0.7237], ["O", 0.0416, 0.3038, 0.8447], ["O", 0.3763, 0.4048, 0.9025], ["Al", 0.6775, 0.1672, 0.6705], ["Y", 0.6536, 0.813, 0.8258], ["O", 0.4092, 0.0582, 0.8292], ["Y", 0.5341, 0.2086, 0.8657], ["O", 0.6717, 0.8305, 0.648], ["Y", 0.6771, 0.4802, 0.7975], ["O", 0.3072, 0.2653, 0.8498], ["O", 0.1742, 0.8378, 0.9638], ["O", 0.6433, 0.8356, 0.9609], ["O", 0.8209, 0.1634, 0.9591], ["O", 0.3263, 0.1583, 0.654], ["O", 0.5928, 0.8572, 0.7334], ["O", 0.36, 0.1458, 0.9008], ["O", 0.5084, 0.0258, 0.6499], ["O", 0.5125, 0.6016, 0.6972], ["Al", 0.2003, 0.5322, 0.7333], ["O", 0.8007, 0.5504, 0.6973], ["Y", 0.0836, 0.9987, 0.6816], ["Y", 0.9515, 0.782, 0.8194], ["Y", 0.6015, 0.5511, 0.872], ["O", 0.8465, 0.8864, 0.694], ["O", 0.6044, 0.4039, 0.8395]]}, "definitions": "The barrier for holes is the channel's valence edge less the insulator's, and that for electrons is the insulator's conduction edge less the channel's. By our own rule, the glass's valence edge passes over one filled level for every 20 anions, which in oxides usually puts it 0.2 to 0.7 eV under the highest, and with nitrogen can put it further. Its conduction edge passes over up to as many empty levels that are spread over fewer than ten atoms.", "run_times": ["r²SCAN and HSE06 on the channel's crystal (4 atoms): 11 s on 16 vCPUs (Intel Xeon).", "melt, quench and vibrations of the glass with PET-MAD, 6 runs (100 atoms): 963 to 3,438 s each on 4 vCPUs (AMD EPYC, Intel Xeon).", "r²SCAN relaxation of the glass in the DFT code, 6 runs (100 atoms): 77 to 180 s each on 16 vCPUs (AMD EPYC, Intel Xeon).", "levels of the glass in the DFT code, once with HSE06 and twice with dielectric-dependent PBE0, 6 runs (100 atoms): 174 to 291 s each on 16 vCPUs (AMD EPYC, Intel Xeon).", "melt and quench of the insulator on the channel with PET-MAD, 10 runs (287 atoms): 664 to 2,624 s each on 16 vCPUs (AMD EPYC, Intel Xeon).", "r²SCAN relaxation of the stack in the DFT code, 10 runs (377 atoms): 373 to 701 s each on 16 vCPUs (AMD EPYC, Intel Xeon)."]}